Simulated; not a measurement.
{"film": "TiSi", "face": "TiSi(210)", "precursor": "TiCl4", "co_reactants": ["SiH4", "H2"], "about": "A calculated cycle of thermal atomic layer deposition (ALD), in growth on one face of the film itself, so it says nothing of nucleation on another material. Its values are calculated, and use a measurement only where they say so. The precursor and the process may never have been tried, and volatility wasn't calculated. * marks an adsorbed species, (g) a gas and (s) a solid. Formulas show which atoms are joined, and no multiple bonds.", "caveat": "In rev-vdW-DF2's tests of this slab with Cl, CO and an adatom, a finer k-mesh than the energies' moved an energy of adsorption by up to 0.005 eV (0.3%), a wider cell (where the site was the same) by 0.006 eV (0.4%), and more held layers by 0.03 eV (1.6%), where the percentages are of those energies' mean size.", "series": ["Thermal ALD on TiSi(210) with SiH4 and then H2, in which the metal's precursor changes", "Thermal ALD on TiSi(210) from TiCl4, in which the co-reactant changes", "Thermal ALD from TiCl4 and SiH4 and then H2, in which the film or its face changes"], "conditions": "TiCl4 at 10 Pa for 2 s, then SiH4 at 100 Pa for 10 s, then H2 at 100 Pa for 10 s, each followed by 5 s in vacuum.", "method": {"slab": "The slab was cut from the crystal at rev-vdW-DF2's lattice (a = 6.520, b = 3.632, c = 4.994 Å), and is 8.2 Å thick, with its lowest 56% of atoms held and Si outermost. In rev-vdW-DF2 it had the lowest surface energy of 38 endings of 9 low-index faces that aren't polar, each in its smallest cell, at chemical potentials midway between those of the film's equilibria with its two neighbouring solids.", "dft": "Plane-wave PAW DFT in our DFT code. Each adsorbed fragment and each step was calculated alone on a slab about 11 to 14 Å wide. Learned potentials proposed poses and paths, and rev-vdW-DF2 gave the structures and the adsorbates' harmonic vibrations. r²SCAN+rVV10, optB88-vdW and RPBE are single points on those. optB88-vdW is close kin to rev-vdW-DF2, so their agreement shows little. RPBE has no dispersion, and can leave a molecule unbound on those structures, which acts as a false barrier to its landing, so its kinetics means little for bulky precursors.", "network": "The steps were listed by rule: the loss of each ligand, the scissions of small fragments, chosen transfers of H and of ligands, and the ways to volatile products. A step outside that list may be faster. A metal complex or silane that any of our cycles doses is taken only in the pose in which it lands, even where a step makes it on the face. Some have a form that is lower by 0.2 to about 2 eV, so such a step can be far too slow.", "rates": "Harmonic transition-state theory, on the adsorbates' own modes less a saddle's lowest, with those under 50 cm⁻¹ raised to that, and ideal gases with their full entropy. There's no tunnelling, and equivalent paths count once. Diffusion and a molecule's landing in its adsorbed state are assumed to have no barrier. An atom joins or leaves a solid, with no barrier, as a bare adatom. On a flat face a lone one usually lies well above the solid, so the last ligand may leave more easily at a real step or island. A metal atom can also do so with one of the face's O, as at a kink, and in a further run with one halogen. Either can give etching, which may or may not be real. Where DFT's layers of a compound film's own elements, or of Al or Zn, gather into islands, atoms also pass straight between those and the solids, which can speed etching as well as growth, though a step's values are a lone adatom's. Other atoms first have to leave theirs.", "simulation": "Our own mean-field rate equations, with 15 sites a nm² and nothing fitted to measurements, ran from the clean face for up to 100 cycles. Residues can go on building up for thousands, so even a growth that isn't marked as still changing may later fall, or stop. By-products never return, one with a metal, Si or B but no C or H leaves no faster than its vapour pressure in that functional allows (where it isn't also a reactant, and the calculated solids and 100 Pa of O2 can make it up; RPBE's is often many powers of ten above the others', and can give false etching), and the face keeps its structure. In a cycle, residues stay on top and block the face, and a solid that their chemical potentials favour is only noted. The precursor was also run by itself, on the steps that all its cycles on this face share, and once more with its metal's carbides, nitrides, oxides and phosphides free to grow and one atomic layer of the film within reach. Any carbon of its own can also become graphite, with no barrier, in a third such run, and in no other. In those three its own O, and its N except on a nitride, are crowded as its other fragments are. No other solid has a surface of its own, so the model can miss the growth of an oxide that ends a real window. The cycles ended sooner only where they repeated exactly, or were very slow to integrate. Any others are marked as still changing if their deposit varied by over 5% plus 0.005 atoms a nm² in the last 30, unless they swing. A swing's mean can depend on the time steps. The metal and each calculated compound of the film's two elements can grow, with no barrier to nucleation or to mixing, though a bare metal atom reaches a compound only through its pure solid, and one atomic layer of the earlier film can react in each cycle, or in the whole of a reactant's run by itself. Many windows rest on that depth. Si or B that nothing takes up stays adsorbed, so its dose limits itself by assumption. Bare foreign adatoms that are under 1e-20 a site name no solid, unless the face also holds islands of them, or bare carbon chains.", "crowding": "A fragment's binding weakens as in DFT's layers of it, or of one with the same two or more atoms other than H, and steeply beyond the densest, which a small cell can make too sharp for a large ligand. Any other, and NH3, is raised by the layer's spreading pressure times its van der Waals footprint, and if it's volatile by at most its binding. Any attraction in DFT's layers is left out, unless single atoms gather into islands. A gas with a calculated vapour pressure counts as volatile above 1e-4 Pa, a sharp switch that can itself start or stop the growth. Only this cycle's own layers lend their curves, so another cycle on this face may crowd the same fragment differently. A molecule that may lie on top of the layer takes almost no room, so one that evaporates slowly can pile up past a layer. A metal complex's saddle is raised as its reactants are, and any other by the mean of its two sides. There are no hydrogen bonds between unlike species, so NH3 and H2O are hindered too much. In 5678 of our rev-vdW-DF2 calculations of a fragment or a saddle in a layer of another, made after this rule was chosen, the mean rise was 0.52 eV, and 0.80 eV by this rule, whose mean error was 0.50 eV (77% of the rises' mean size). 40% of those layers were of O, CO, Cl or F, and 75% on pure metals. A full layer can jam, since a step's products need their whole size in it, which can give a false lack of growth. Growth can be very sensitive to those sizes: making one residue 7% smaller cut one cycle's a hundredfold, and giving fragments that differ only in H their own sizes, in place of one, moved some onsets by over 200 K, in several functionals alike. The model also assumes that H crowds only H, that bare metal atoms crowd only each other, that a co-reactant's own O, N, halogen, Si, B, Al or Zn species crowd only each other (but for O beside a halide or oxide precursor), and that all the rest crowd each other. In DFT's layers those groups do crowd each other. The assumption stands in for a real layer's defects and for reactions on top of it, so the groups' amounts can add up to more than a real face holds. One further run has a single group."}, "checks_against_measurements": ["This model missed our pass mark against published processes (70% of each outcome right, and temperatures within 50 K, better than guessing their median and 75% in order). So did an earlier version, whose cases guided its changes. It ran at its own doses, on flat faces, and is fitted to no case, but wasn't built blind to any. Growth counted, self-limited or not, at any temperature that the paper tried, unless one foreign solid stayed favoured. The figures are rev-vdW-DF2's. Its new cases are too few for a pass. Of 6 processes that grew the metal, it grew it in 3, but all of those are just old cases with one more dose. In 6 that grew an oxide or a nitride, it grew no metal, but nothing else either. For 7 precursors, its temperatures of decomposition were a mean 219 K from the published ones (42% of the absolute temperature; +162 K with its sign), or 120 K (23%; +40 K) if their carbon can become graphite, against 85 K for guessing their median. Many of the published ones are only upper bounds, and one is disputed. On the old cases, which are no test of the changes, it grew the metal in 19 of the 24 that did (RPBE in 4, and rev-vdW-DF2 in 2 if every adsorbate crowds every other), and wrongly in 3 of the 11 that didn't. It was off by 78 K (16%; +58 K) in 18 lowest reported temperatures of growth, against 47 K for guessing, and by 267 K (50%; +255 K) in 8 of decomposition, or 126 K (24%; +37 K) with graphite, against 86 K. Temperatures outside 50 to 650 °C count as those ends, and without graphite 9 of the 15 precursors didn't decompose below 650 °C. Most of the processes that grew the metal burn the ligands of Ru, Rh or Ir, and none confirms the model's growth from a chloride, or of a silicide or an aluminide.", "The model also missed our pass mark on published processes for Co, Cu, Ni, Pt, W and four nitrides, with no silicide or aluminide among them. They were listed beforehand, but the model was then changed after runs on closely related cycles, and a few weren't calculated. In rev-vdW-DF2 it grew the metal in 13 of 15 that did (7 if every adsorbate crowds every other, and 4 in RPBE), though two of those were only a Cu precursor's own decomposition. The count stayed at 13 until more of nitrogen's steps were added, which made it 14, but that came after these results had been seen, so the gain is no test. It grew the metal in just 2 of 12 more that had been set aside as poorer tests. It grew a conducting nitride in 2 of 10 that did, and only from 450 °C. Of 28 that gave an oxide, another nitride or nothing, it wrongly grew the conductor in 11 (4 with that crowding), and nothing in 14. With O₂ or O₃ as the only co-reactant, all 12 processes of Co, Cu, Ni and W really gave oxides, but it gave the metal in 7. It was off by a mean 122 K (23% of the absolute temperature; +89 K with its sign) in 11 lowest reported temperatures of growth, most of all on the nitrides, against 79 K for guessing their median. In 11 temperatures of decomposition, many only bounds and none on Cu or Ni, it was off by 264 K (51%; +264 K), or 135 K (26%; +84 K) with graphite, against 66 K. Those figures count as 650 °C the 2 that didn't grow below that, and the 7 that didn't decompose (1 with graphite).", "Against the tabulated enthalpies of 26 whole reactions of 12 precursors (halides, carbonyls and RuO₄), for each molecule of precursor, the mean absolute error was 1.57 eV (47% of the mean size) in rev-vdW-DF2, 1.59 (47%) in r²SCAN+rVV10, 1.94 (57%) in optB88-vdW and 1.76 (52%) in RPBE. Every one was too far uphill in every method, so the methods' spread doesn't show this error. VASP repeated three of them in all but RPBE, and was a further 0.05 to 0.36 eV uphill (2% to 13% of the error). In rev-vdW-DF2, 93 differences between them of over 0.3 eV (5.1 on average) were 15% off, and 95% had the right sign. So rev-vdW-DF2 missed our pass mark (0.5 eV and 15%). For 3 that burn two precursors' ligands, the mean absolute error was 5.53 eV (8.9% of the mean size) in rev-vdW-DF2, 4.46 (7.1%) in r²SCAN+rVV10, 5.67 (9.1%) in optB88-vdW and 4.88 (7.8%) in RPBE. So rev-vdW-DF2 missed our pass mark (the same).", "Against 15 barriers of small molecules on Ru, Rh, Ir and NiAl, derived from measurements (three are those of functionals that match molecular beams, one of them RPBE), the mean absolute error was 0.41 eV (46% of the mean size) in rev-vdW-DF2, 0.50 (55%) in r²SCAN+rVV10, 0.35 (39%) in optB88-vdW and 0.16 (18%) in RPBE. On average rev-vdW-DF2 put the 7 from the gas 0.56 eV (77%) too low, the 5 splittings on the surface 0.29 eV (31%) too low and the 3 recombinations 0.28 eV (22%) too high. In rev-vdW-DF2, 29 differences between them of over 0.2 eV (0.87 on average) were 58% off, and 86% had the right sign. So rev-vdW-DF2 missed our pass mark (0.2 eV and 25%, with differences under 50% off and 85% right in sign). RPBE met it. Trends between faces are barely tested. No measured case had a halogen, a precursor or a large ligand, or was on Mo or a silicide.", "Against 9 binding energies of H, O and small molecules on Ru, Rh and Ir, derived from measurements, the mean absolute error was 0.33 eV (29% of the mean size) in rev-vdW-DF2, 0.49 (43%) in r²SCAN+rVV10, 0.33 (29%) in optB88-vdW and 0.29 (25%) in RPBE. In rev-vdW-DF2, all of them were too strong. RPBE's error is mostly that of NH₃ and two alkanes, which it binds too weakly or not at all. In rev-vdW-DF2, 7 differences between them of over 0.2 eV (0.61 on average) were 25% off, and 100% had the right sign. So rev-vdW-DF2 missed our pass mark (0.2 eV and 25%, with differences under 50% off and 85% right in sign). Trends between faces are barely tested. No measured case had a halogen, a precursor or a large ligand, or was on Mo or a compound."], "this_network": {"fragments": 25, "steps": {"with a saddle": 30, "with no saddle on their lowest proposed path": 2, "with an estimated top": 2, "dropped, since a fragment of theirs falls apart by itself": 1}, "layers": 7}, "how_steps_are_given": "Each functional's list is the reaction energy and the barrier (electronic, in eV), and log10 of the rate constant per second at 200, 300 and 400 °C. All are for the bare face, and count from reactants that lie apart, so crowding changes them. A rate is the constant times each reactant's coverage, and a landing's is for one site at its dose's pressure. The bonds and the prefactor are rev-vdW-DF2's, and the prefactor goes with the electronic barrier at 300 °C. The lists of fastest steps rank only scissions, chosen transfers and desorption, and not additions or most other reverse steps, which may be faster.", "cycle": {"simulation": "rev-vdW-DF2's at 400 °C", "outcome": "self-limited growth, off the film's composition", "its last cycle's balance for each Ti atom, to two figures, without traces but with side reactions, which an endless supply of gas can make huge": "2.6 TiCl4(g) + 3.4 SiH4(g) → 0.98 TiSi2(s) + 1.6 TiCl3(g) + 1.2 SiCl2(g) + 0.26 SiH3Cl(g) + 5 H2(g) + 2.9 HCl(g)", "route": "One closed route along that cycle's net flows, for one unit of TiSi2. Others run beside it, so its net reaction needn't be the balance. On balance this route takes up no H2.", "net": {"reaction": "TiCl4(g) + 5/2 SiH4(g) → TiSi2(s) + 1/2 SiCl2(g) + 7/2 H2(g) + 3 HCl(g)", "electronic energy, and free energy at 200, 300 and 400 °C with each gas at 1 bar, in eV": {"rev-vdW-DF2": [2.62, 0.56, 0.17, -0.24], "r²SCAN+rVV10": [3.05, 1.0, 0.6, 0.19], "optB88-vdW": [3.25, 1.19, 0.79, 0.39], "RPBE": [3.06, 1.0, 0.61, 0.2]}, "agreement": "The functionals agree on the sign at 300 °C, where they differ by up to 0.62 eV, or 114% of its mean size.", "by_other_methods": {"about": "Enthalpy at 298 K, partly from measurement. The gases and the solid's free atoms are in each method, in Gaussians, with rev-vdW-DF2's vibrations. The atoms condense by their elements' measured enthalpies of sublimation (CRC Handbook, 2000), and a compound forms from its elements in rev-vdW-DF2. It has no spin–orbit coupling, whose lowering of a heavy atom would put deposition further downhill. No rate or simulation uses it. Against the tabulated enthalpies of 12 reductions of gaseous halides and oxides by H₂, the mean absolute error was 0.46 eV (20% of the mean size) in ωB97M-V, 0.55 (23%) in ωB97M(2) and 0.35 (15%) in CCSD(T). So ωB97M-V missed our pass mark (0.5 eV and 15%). On the 26 reactions by which the slabs' methods were checked, the mean absolute error was 0.72 eV (21% of the mean size) in ωB97M-V, 0.85 (25%) in ωB97M(2) and 0.32 (9.4%) in CCSD(T). On the 3 that burn ligands, the mean absolute error was 1.68 eV (2.7% of the mean size) in ωB97M-V, 1.68 (2.7%) in ωB97M(2) and 0.32 (2.1%) in CCSD(T) (on the 1 that gave a value). No scored case had Rh or Ir.", "enthalpy_at_25_°C_eV": {"CCSD(T)": 1.93, "ωB97M-V": 1.59, "ωB97M(2)": 2.03}}}, "doses": [{"dose": "TiCl4", "sum": "TiCl4(g) + 1/2 Si* → TiCl3* + 1/2 SiCl2(g)", "steps": [{"step": "TiCl4(g) → TiCl4*", "rev-vdW-DF2": [-2.41, 0.0, 3.8, 3.7, 3.7], "r²SCAN+rVV10": [-2.46, 0.0, 3.8, 3.7, 3.7], "optB88-vdW": [-2.43, 0.0, 3.8, 3.7, 3.7], "RPBE": [-0.79, 0.0, 3.8, 3.7, 3.7]}, {"step": "TiCl4* → TiCl3* + Cl*", "rev-vdW-DF2": [-0.14, 0.29, 9.7, 10.2, 10.6], "r²SCAN+rVV10": [-0.16, 0.28, 9.7, 10.2, 10.6], "optB88-vdW": [-0.16, 0.26, 9.9, 10.4, 10.8], "RPBE": [-0.27, 0.31, 9.4, 10.0, 10.4], "bonds_at_the_saddle": "Ti–Cl 2.88 Å", "log10_prefactor": 12.7}, {"step": "Cl* + Si* → SiCl*", "times": "1/2", "rev-vdW-DF2": [0.25, 0.37, 8.4, 9.1, 9.6], "r²SCAN+rVV10": [0.33, 0.5, 7.1, 8.0, 8.7], "optB88-vdW": [0.25, 0.39, 8.2, 9.0, 9.5], "RPBE": [0.32, 0.49, 7.2, 8.1, 8.7], "bonds_at_the_saddle": "Si–Cl 2.63 Å", "log10_prefactor": 12.4}, {"step": "SiCl* + Cl* → SiCl2*", "times": "1/2", "rev-vdW-DF2": [0.0, 0.14, 11.1, 11.4, 11.6], "r²SCAN+rVV10": [-0.02, 0.21, 10.4, 10.8, 11.1], "optB88-vdW": [0.06, 0.17, 10.8, 11.2, 11.4], "RPBE": [0.08, 0.26, 9.9, 10.4, 10.7], "bonds_at_the_saddle": "Cl–Si 2.88 Å", "log10_prefactor": 12.7}, {"step": "SiCl2* → SiCl2(g)", "times": "1/2", "rev-vdW-DF2": [2.48, 2.48, -8.4, -4.0, -1.0], "r²SCAN+rVV10": [2.62, 2.62, -10.0, -5.3, -2.1], "optB88-vdW": [2.42, 2.42, -7.8, -3.5, -0.5], "RPBE": [1.47, 1.47, 2.3, 4.8, 6.5], "log10_prefactor": 17.7}]}, {"dose": "SiH4", "sum": "5/2 SiH4(g) → 5 H2(g) + 5/2 Si*", "steps": [{"step": "SiH4(g) → SiH4*", "times": "5/2", "rev-vdW-DF2": [-1.13, 0.0, 5.2, 5.1, 5.1], "r²SCAN+rVV10": [-1.2, 0.0, 5.2, 5.1, 5.1], "optB88-vdW": [-1.04, 0.0, 5.2, 5.1, 5.1], "RPBE": [-0.48, 0.0, 5.2, 5.1, 5.1]}, {"step": "SiH4* → SiH3* + H*", "times": "5/2", "rev-vdW-DF2": [-0.07, 0.27, 11.2, 11.6, 11.9], "r²SCAN+rVV10": [-0.09, 0.32, 10.7, 11.2, 11.5], "optB88-vdW": [-0.02, 0.3, 10.9, 11.4, 11.7], "RPBE": [0.03, 0.3, 11.0, 11.4, 11.7], "bonds_at_the_saddle": "Si–H 2.15 Å", "log10_prefactor": 14.0}, {"step": "SiH3* → SiH2* + H*", "times": "5/2", "rev-vdW-DF2": [0.07, 0.23, 11.3, 11.6, 11.9], "r²SCAN+rVV10": [0.11, 0.27, 10.8, 11.2, 11.6], "optB88-vdW": [0.09, 0.26, 10.9, 11.3, 11.6], "RPBE": [0.13, 0.25, 11.0, 11.4, 11.7], "bonds_at_the_saddle": "Si–H 1.98 Å", "log10_prefactor": 13.6}, {"step": "SiH2* → SiH* + H*", "times": "5/2", "rev-vdW-DF2": [0.24, 0.61, 7.6, 8.7, 9.4], "r²SCAN+rVV10": [0.31, 0.66, 7.2, 8.3, 9.1], "optB88-vdW": [0.26, 0.64, 7.3, 8.4, 9.2], "RPBE": [0.34, 0.63, 7.5, 8.6, 9.3], "bonds_at_the_saddle": "Si–H 2.12 Å", "log10_prefactor": 14.1}, {"step": "SiH* → Si* + H*", "times": "5/2", "rev-vdW-DF2": [-0.08, 0.28, 10.8, 11.2, 11.5], "r²SCAN+rVV10": [-0.12, 0.32, 10.4, 10.9, 11.3], "optB88-vdW": [-0.01, 0.36, 9.9, 10.5, 10.9], "RPBE": [-0.06, 0.32, 10.3, 10.8, 11.2], "bonds_at_the_saddle": "Si–H 2.03 Å", "log10_prefactor": 13.7}, {"step": "2 H* → H2*", "times": "5", "rev-vdW-DF2": [0.11, 0.74, 6.3, 7.6, 8.5], "r²SCAN+rVV10": [0.14, 0.79, 5.8, 7.2, 8.2], "optB88-vdW": [0.07, 0.74, 6.3, 7.6, 8.6], "RPBE": [-0.01, 0.69, 6.8, 8.0, 8.9], "bonds_at_the_saddle": "H–H 1.36 Å", "log10_prefactor": 14.1}, {"step": "H2* → H2(g)", "times": "5", "rev-vdW-DF2": [0.38, 0.38, 11.3, 11.9, 12.2], "r²SCAN+rVV10": [0.42, 0.42, 10.9, 11.5, 12.0], "optB88-vdW": [0.36, 0.36, 11.6, 12.1, 12.4], "RPBE": [0.17, 0.17, 13.0, 13.1, 13.1], "log10_prefactor": 15.2}]}, {"dose": "H2", "sum": "TiCl3* + 3/2 H2(g) + 2 Si* → TiSi2(s) + 3 HCl(g)", "steps": [{"step": "TiCl3* → TiCl2* + Cl*", "rev-vdW-DF2": [0.43, 0.63, 6.1, 7.2, 8.0], "r²SCAN+rVV10": [0.5, 0.67, 5.7, 6.9, 7.8], "optB88-vdW": [0.41, 0.64, 6.0, 7.1, 8.0], "RPBE": [0.28, 0.68, 5.5, 6.8, 7.7], "bonds_at_the_saddle": "Ti–Cl 3.09 Å", "log10_prefactor": 12.8}, {"step": "TiCl2* → TiCl* + Cl*", "rev-vdW-DF2": [1.13, 1.14, 1.1, 3.2, 4.7], "r²SCAN+rVV10": [1.03, 1.03, 2.6, 4.4, 5.7], "optB88-vdW": [1.09, 1.09, 1.9, 3.9, 5.3], "RPBE": [1.02, 1.04, 2.2, 4.1, 5.5], "bonds_at_the_saddle": "Ti–Cl 3.78 Å", "log10_prefactor": 13.2}, {"step": "H2(g) → H2*", "times": "3/2", "rev-vdW-DF2": [-0.38, 0.0, 5.8, 5.7, 5.7], "r²SCAN+rVV10": [-0.42, 0.0, 5.8, 5.7, 5.7], "optB88-vdW": [-0.36, 0.0, 5.8, 5.7, 5.7], "RPBE": [-0.17, 0.0, 5.1, 5.0, 5.0]}, {"step": "TiCl* → Ti* + Cl*", "rev-vdW-DF2": [1.06, 1.06, 2.1, 4.2, 5.6], "r²SCAN+rVV10": [1.16, 1.16, 1.0, 3.2, 4.8], "optB88-vdW": [1.04, 1.04, 2.3, 4.3, 5.7], "RPBE": [1.05, 1.05, 2.1, 4.2, 5.6], "bonds_at_the_saddle": "Ti–Cl 3.73 Å", "log10_prefactor": 13.4}, {"step": "H2* → 2 H*", "times": "3/2", "rev-vdW-DF2": [-0.11, 0.64, 7.4, 8.4, 9.1], "r²SCAN+rVV10": [-0.14, 0.65, 7.3, 8.3, 9.0], "optB88-vdW": [-0.07, 0.67, 7.1, 8.1, 8.8], "RPBE": [0.01, 0.71, 6.7, 7.8, 8.6], "bonds_at_the_saddle": "H–H 1.36 Å", "log10_prefactor": 14.0}, {"step": "Cl* + H* → HCl*", "times": "3", "rev-vdW-DF2": [1.24, 1.25, 0.2, 2.6, 4.3], "r²SCAN+rVV10": [1.26, 1.26, 0.0, 2.5, 4.2], "optB88-vdW": [1.28, 1.29, -0.3, 2.2, 4.0], "RPBE": [1.12, 1.13, 1.5, 3.7, 5.2], "bonds_at_the_saddle": "Cl–H 1.31 Å", "log10_prefactor": 13.6}, {"step": "HCl* → HCl(g)", "times": "3", "rev-vdW-DF2": [0.47, 0.47, 9.9, 10.6, 11.1], "r²SCAN+rVV10": [0.51, 0.51, 9.5, 10.3, 10.8], "optB88-vdW": [0.49, 0.49, 9.7, 10.5, 11.0], "RPBE": [0.07, 0.07, 13.0, 13.1, 13.1], "log10_prefactor": 14.8}, {"step": "Ti* → Ti(s)", "reaction_energy_eV": {"rev-vdW-DF2": -1.12, "r²SCAN+rVV10": -0.99, "optB88-vdW": -1.12, "RPBE": -1.08}}, {"step": "1/2 Ti(s) + Si* → 1/2 TiSi2(s)", "times": "2", "reaction_energy_eV": {"rev-vdW-DF2": -1.04, "r²SCAN+rVV10": -1.15, "optB88-vdW": -0.98, "RPBE": -1.05}}]}]}, "competing_reactions": {"fastest_steps_of_each_reactant_and_ligand": {"TiCl4*": [{"step": "TiCl4* → TiCl3* + Cl*", "values": "as above"}, {"step": "TiCl4* + SiH3* → TiCl3* + SiH3Cl*", "rev-vdW-DF2": [0.07, 4.0, 5.6, 6.7], "r²SCAN+rVV10": [0.08, 0.89, 3.6, 5.3, 6.4], "optB88-vdW": [0.11, 0.86, 3.9, 5.5, 6.6], "RPBE": [0.02, 0.81, 4.5, 6.0, 7.0], "bonds_at_the_saddle": "Ti–Cl 2.37 Å, Cl–Si 2.83 Å", "log10_prefactor": 13.1}, {"step": "TiCl4* + Si* → TiCl3* + SiCl*", "rev-vdW-DF2": [0.11, 0.86, 3.3, 4.9, 6.0], "r²SCAN+rVV10": [0.18, 0.91, 2.7, 4.4, 5.6], "optB88-vdW": [0.09, 0.88, 3.1, 4.7, 5.8], "RPBE": [0.05, 0.91, 2.7, 4.4, 5.6], "bonds_at_the_saddle": "Ti–Cl 3.02 Å, Cl–Si 2.20 Å", "log10_prefactor": 12.4}, {"step": "TiCl4* → TiCl4(g)", "rev-vdW-DF2": [2.41, 2.41, -7.5, -3.2, -0.2], "r²SCAN+rVV10": [2.46, 2.46, -8.0, -3.6, -0.6], "optB88-vdW": [2.43, 2.43, -7.7, -3.4, -0.4], "RPBE": [0.79, 0.79, 9.8, 11.0, 11.9], "log10_prefactor": 18.0}], "SiH4*": [{"step": "SiH4* → SiH3* + H*", "values": "as above"}, {"step": "SiH4* → SiH4(g)", "rev-vdW-DF2": [1.13, 1.13, 4.7, 6.7, 8.1], "r²SCAN+rVV10": [1.2, 1.2, 4.1, 6.2, 7.6], "optB88-vdW": [1.04, 1.04, 5.8, 7.6, 8.8], "RPBE": [0.48, 0.48, 11.7, 12.5, 13.0], "log10_prefactor": 16.7}, {"step": "SiH4* + Cl* → SiH3* + HCl*", "note": "Its top isn't a converged saddle, but is held where a learned potential's was.", "rev-vdW-DF2": [1.17, 0.2, 2.7, 4.5], "r²SCAN+rVV10": [1.17, 1.4, -0.5, 2.2, 4.1], "optB88-vdW": [1.27, 1.39, -0.3, 2.3, 4.2], "RPBE": [1.15, 1.3, 0.6, 3.1, 4.8], "log10_prefactor": 14.5}], "H2*": [{"step": "H2* → H2(g)", "values": "as above"}, {"step": "H2* → 2 H*", "values": "as above"}, {"step": "H2* + Cl* → HCl* + H*", "rev-vdW-DF2": [1.13, 1.37, -1.1, 1.2, 2.9], "r²SCAN+rVV10": [1.12, 1.4, -1.4, 1.0, 2.7], "optB88-vdW": [1.22, 1.46, -2.0, 0.5, 2.2], "RPBE": [1.14, 1.39, -1.4, 1.0, 2.7], "bonds_at_the_saddle": "H–H 1.10 Å, H–Cl 1.50 Å", "log10_prefactor": 13.3}]}, "the_precursor_alone": {"about": "One dose and purge of the precursor on the clean face at 400 °C, in rev-vdW-DF2's simulation.", "gases_given_off_less_taken_up_per_nm2": {"TiCl4(g)": -1.2, "TiCl3(g)": 0.57, "SiCl2(g)": 0.0055}, "left_on_each_nm2": {"Cl*": 1.1, "TiCl3*": 0.58, "Si*": 0.32}, "one_of_its_routes": "TiCl4(g) → TiCl3(g) + Cl*", "steps": [{"step": "TiCl4(g) → TiCl4*", "values": "as above"}, {"step": "TiCl4* → TiCl3* + Cl*", "values": "as above"}, {"step": "TiCl3* → TiCl3(g)", "rev-vdW-DF2": [3.21, 3.21, -15.2, -9.4, -5.4], "r²SCAN+rVV10": [3.13, 3.13, -14.3, -8.7, -4.8], "optB88-vdW": [3.17, 3.17, -14.8, -9.1, -5.1], "RPBE": [1.78, 1.78, 0.1, 3.2, 5.3], "log10_prefactor": 18.8}]}, "by_thermodynamics": {"about": "Each reactant's most favourable overall reaction by itself or with the film, whatever its rate, among the calculated solids and this network's gases, by rev-vdW-DF2's free energy at 300 °C.", "TiCl4": "none", "SiH4": {"reaction": "TiSi(s) + SiH4(g) → TiSi2(s) + 2 H2(g)", "electronic energy, and free energy at 200, 300 and 400 °C with each gas at 1 bar, in eV": {"rev-vdW-DF2": [-0.32, -0.86, -0.96, -1.06], "r²SCAN+rVV10": [-0.2, -0.74, -0.84, -0.94], "optB88-vdW": [-0.1, -0.64, -0.74, -0.84], "RPBE": [-0.08, -0.61, -0.71, -0.82]}, "agreement": "The functionals agree on the sign at 300 °C, where they differ by up to 0.25 eV, or 31% of its mean size."}, "H2": "none"}, "decomposition_in_the_gas": {"method": "Single points in Gaussian bases in our DFT code, on PBE0-D3(BJ) structures, for the single steps that a search with the learned potential OrbMol-v2 found likeliest. Saddles have transition-state theory's rates, and bonds that break without one a ceiling, from rejoining at every collision. The rates are for 10 Pa of the vapour in 100 Pa of N2, and are forward ones alone, so less is lost where the products rejoin. Surfaces, chains and routes of several steps aren't counted, and can be far faster. Against 5 measured rates of silanes' and aluminium alkyls' eliminations at high pressure, the rates were off by a mean factor of 18.1 in ωB97M-V, 19.8 in PBE0-D3(BJ) and 86.0 in r²SCAN-D4. As free-energy barriers, in ωB97M-V, 8 differences between them of over 0.2 eV (0.68 on average) were 29% off, and 100% had the right sign. So ωB97M-V missed our pass mark (tenfold, with differences under 50% off and 85% right in sign). No transition metal's rate was checked, nor the slowing at low pressure. These rates aren't in the simulation.", "TiCl4": {"fastest_at_400_°C": "TiCl4 → TiCl3 + Cl", "log10 of a ceiling on the calculated channels' forward rate per second at 200, 300 and 400 °C": {"ωB97M-V": [-22.1, -15.8, -11.4], "PBE0-D3(BJ)": [-23.9, -17.2, -12.6], "r²SCAN-D4": [-27.6, -20.2, -15.1], "ωB97M(2)": [-24.8, -17.9, -13.2], "CCSD(T)": [-24.4, -17.6, -13.0]}}, "SiH4": {"fastest_at_400_°C": "SiH4 → SiH2 + H2", "doubts": ["This molecule is one of the check's. At 837 °C and high pressure, ωB97M-V's rate for single molecules is 7.4 times too slow."], "log10 of the calculated channels' forward rate per second at 200, 300 and 400 °C": {"ωB97M-V": [-13.9, -9.4, -6.3], "PBE0-D3(BJ)": [-14.8, -10.2, -6.9], "r²SCAN-D4": [-15.2, -10.5, -7.2], "ωB97M(2)": [-14.9, -10.2, -7.0], "CCSD(T)": [-14.4, -9.8, -6.7]}}, "H2": {"fastest_at_400_°C": "H2 → 2 H", "log10 of a ceiling on the calculated channels' forward rate per second at 200, 300 and 400 °C": {"ωB97M-V": [-39.8, -31.6, -25.8], "PBE0-D3(BJ)": [-38.0, -30.1, -24.5], "r²SCAN-D4": [-39.4, -31.3, -25.6], "ωB97M(2)": [-39.8, -31.6, -25.8], "CCSD(T)": [-40.2, -31.9, -26.1]}}}}, "simulated_growth": {"about": "Simulated every 25 °C. Growth is the metal's atoms a nm² in the last cycle, and counts from 0.15. It's unlimited, as in chemical vapour deposition, if it's over 30 or if a dose of the precursor by itself still deposits over a quarter as much after 200 to 1,900 s of it, on the shared steps, which lack any traps or routes that this cycle's add. That deposit may then still be changing, by tenfold or more. What one reactant deposits otherwise is named at about that share, and etching is a net loss of the metal. Such rates assume an endless supply of gas. Self-limited growth needn't be saturated, since the cycle may clear the residues that stop a reactant by itself. A window is where growth is self-limited, the metal's share of the deposit is within 9 at.% of the film's, the precursor doesn't go on depositing with its residues, and no foreign solid is named. One is named only if it's favoured at the end of every dose (in unlimited growth, of the precursor's), among the elements and the incomplete set of compounds, nearly all binary, that were calculated. The face also has to hold over one atom a nm² of each of its foreign elements, even if only in whole ligands, so a solid may be favoured within a window too. Of several, the one that gains most for each of its atoms is named, though another may be more stable. All four functionals put every checked deposition from a halide, a carbonyl or RuO4 too far uphill, by about half of its enthalpy's mean size, so a lack of growth, or etching, may be false even where they agree.", "doubt": "TiCl3 leaves as fast as its vapour pressure in the model allows at 200 °C in r²SCAN+rVV10. That rate is an upper bound, and the pressure can be several powers of ten off, so any etching, onset or end of growth there is unsure.", "rev-vdW-DF2": {"outcomes": {"50 to 350 °C": "no growth of TiSi", "375 to 450 °C": "self-limited growth, off the film's composition", "475 to 500 °C": "no growth of TiSi", "525 to 650 °C": "etching; a dose converts or removes nearly all of the main solid within reach, so the amounts may depend on that assumed depth"}, "°C": [100, 150, 200, 250, 300, 350, 400], "Ti in a cycle": [0, 0, 0, 0, 0, 0.085, 0.46], "Si in a cycle": [0, 0, 0, 0, 0, 0.17, 0.91], "Ti from the precursor alone": [0, 0, 0, 0, 0, 0, -0.051], "at_350_°C_where_the_cycles_give_no_growth": {"left_on_each_nm2": {"Si*": 15, "TiCl3*": 2.2, "TiCl2*": 0.14}, "most_limiting_step": "HCl* → HCl(g), in the dose and purge of H2. Its barrier on the bare face is 0.47 eV. Made ten times faster both ways, it raises the growth a few cycles later from 0.085 to 0.22, the most of 18 tried that pile up no residue. Over the last 20 of 200 more cycles the mean growth is 0.22 with that haste, and 0.085 without."}}, "r²SCAN+rVV10": {"outcomes": {"50 to 500 °C": "no growth of TiSi", "525 to 650 °C": "etching; a dose converts or removes nearly all of the main solid within reach, so the amounts may depend on that assumed depth"}, "°C": [100, 150, 200, 250, 300, 350, 400], "Ti in a cycle": [0, 0, 0, 0, 0, 0.018, 0.05], "Si in a cycle": [0, 0, 0, 0, 0, 0.037, 0.099], "Ti from the precursor alone": [0, 0, 0, 0, 0, -0.025, "etches all within reach"], "at_400_°C_where_the_cycles_give_no_growth": {"left_on_each_nm2": {"Si*": 15, "Cl*": 0.17, "TiCl3*": 0.11}, "most_limiting_step": "HCl* → HCl(g), in the dose and purge of H2. Its barrier on the bare face is 0.51 eV. Made ten times faster both ways, it raises the growth a few cycles later from 0.05 to 0.15, the most of 18 tried that pile up no residue. Over the last 20 of 200 more cycles the mean growth is 0.15 with that haste, and 0.05 without."}}, "optB88-vdW": {"outcomes": {"50 to 350 °C": "no growth of TiSi", "375 to 425 °C": "self-limited growth, off the film's composition", "450 °C": "self-limited growth, off the film's composition; a dose converts or removes nearly all of the main solid within reach, so the amounts may depend on that assumed depth", "475 °C": "no growth of TiSi; a dose converts or removes nearly all of the main solid within reach, so the amounts may depend on that assumed depth", "500 to 650 °C": "etching; a dose converts or removes nearly all of the main solid within reach, so the amounts may depend on that assumed depth"}, "°C": [100, 150, 200, 250, 300, 350, 400], "Ti in a cycle": [0, 0, 0, 0, 0, 0.026, 0.52], "Si in a cycle": [0, 0, 0, 0, 0, 0.052, 0.97], "Ti from the precursor alone": [0, 0, 0, 0, 0, -0.0076, -0.082], "at_350_°C_where_the_cycles_give_no_growth": {"left_on_each_nm2": {"Si*": 14, "TiCl3*": 2.0, "Cl*": 0.14, "TiCl2*": 0.058}, "most_limiting_step": "HCl* → HCl(g), in the dose and purge of H2. Its barrier on the bare face is 0.49 eV. Made ten times faster both ways, it raises the growth a few cycles later from 0.026 to 0.11, the most of 18 tried that pile up no residue. Over the last 20 of 200 more cycles the mean growth is 0.11 with that haste, and 0.026 without."}}, "RPBE": {"outcomes": {"50 to 375 °C": "no growth of TiSi", "400 °C": "no growth of TiSi; a dose converts or removes nearly all of the main solid within reach, so the amounts may depend on that assumed depth", "425 to 650 °C": "etching; a dose converts or removes nearly all of the main solid within reach, so the amounts may depend on that assumed depth"}, "°C": [100, 150, 200, 250, 300, 350, 400], "Ti in a cycle": [0, 0, 0, 0, 0, 0, 0], "Si in a cycle": [0, 0, 0, 0, 0, 0, 0], "Ti from the precursor alone": [0, 0, 0, 0, -0.013, "etches all within reach", "etches all within reach"], "at_400_°C_where_the_cycles_give_no_growth": {"left_on_each_nm2": {"Si*": 14}}}, "rev-vdW-DF2, if every adsorbate crowds every other": {"50 to 525 °C": "no growth of TiSi", "550 to 650 °C": "etching; a dose converts or removes nearly all of the main solid within reach, so the amounts may depend on that assumed depth"}, "rev-vdW-DF2, if a metal atom can join or leave the film with one halogen, as at a kink": {"50 to 225 °C": "no growth of TiSi", "250 to 450 °C": "self-limited growth, off the film's composition", "475 to 500 °C": "etching", "525 to 650 °C": "etching; a dose converts or removes nearly all of the main solid within reach, so the amounts may depend on that assumed depth"}}, "one_simulated_cycle": {"about": "Cycle 35 of rev-vdW-DF2's simulation at 400 °C, on each nm². Only the largest amounts are given.", "doses": [{"dose": "TiCl4", "gases_given_off_less_taken_up": {"TiCl4(g)": -1.3, "TiCl3(g)": 0.72, "SiCl2(g)": 0.55}, "left_after_its_purge": {"Si*": 14, "TiCl3*": 1.0, "Cl*": 0.62}, "change_in_solids": {"TiSi2(s)": -0.25, "TiSi(s)": 0.19}}, {"dose": "SiH4", "gases_given_off_less_taken_up": {"H2(g)": 3.0, "SiH4(g)": -1.6, "TiCl4(g)": 0.13, "SiH3Cl(g)": 0.11, "HCl(g)": 0.022}, "left_after_its_purge": {"Si*": 15, "TiCl3*": 0.8, "Cl*": 0.54}, "change_in_solids": {"TiSi2(s)": 0.44, "TiSi(s)": -0.27, "Ti5Si4(s)": -0.022}}, {"dose": "H2", "gases_given_off_less_taken_up": {"HCl(g)": 1.3, "H2(g)": -0.69, "SiH3Cl(g)": 0.012, "TiCl4(g)": 0.011}, "left_after_its_purge": {"Si*": 14, "TiCl3*": 0.4, "Cl*": 0.36}, "change_in_solids": {"TiSi2(s)": 0.26, "TiSi(s)": 0.087}}]}, "simulated_window_up_to_400_°C": {"rev-vdW-DF2": "none", "r²SCAN+rVV10": "none", "optB88-vdW": "none", "RPBE": "none", "agreement": "No functional has one.", "rev-vdW-DF2, if every adsorbate crowds every other": "none", "rev-vdW-DF2, if a metal atom can join or leave the film with one halogen, as at a kink": "none", "self-limited growth, without the window's other conditions": {"rev-vdW-DF2": "375 to 400 °C", "r²SCAN+rVV10": "none", "optB88-vdW": "375 to 400 °C", "RPBE": "none"}}}